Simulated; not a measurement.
{"formula": "Li2MgGeO4", "space_group": "Pmn2_1", "property": "refractive index and optical absorption", "method": {"name": "r²SCAN by independent particles, moved to HSE06's gap, without excitons, local fields, phonons or spin–orbit coupling", "program": "dft", "known_error": "In our tests on 54 crystals with direct gaps over 1.2 eV, it missed the refractive index measured below the gap by 3% on average, while Abbe numbers were about a quarter too high, and absorption near the edge was often only half the measured."}, "notes": ["The remaining notes are on the crystal's structure and ground state.", "The gap in r²SCAN is typically 20 to 30% too narrow, by our tests."], "values": {"refractive_index_at_long_wavelengths": 1.65, "electronic_permittivity": 2.73, "refractive_index_at_589_nm": 1.67, "birefringence_at_long_wavelengths": 0.006, "birefringence_at_589_nm": 0.007, "abbe_number": 53, "onset_of_direct_absorption_at_1_per_μm_eV": 5.88, "onset_above_band_gap_eV": 0.03, "onset_of_direct_absorption_at_10_per_μm_eV": 6.36, "direct_absorption_at_589_nm_per_μm": 0, "efficiency_of_an_ideal_solar_cell_0.5_μm_thick_by_direct_absorption_percent": 0.0}, "structure": {"cell": {"a": 6.305, "b": 5.464, "c": 4.982}, "sites": [["Li", "4b", 0.2491, 0.1672, 0], ["Mg", "2a", 0, 0.332, 0.4996], ["Ge", "2a", 0, 0.6736, 0.0073], ["O", "2a", 0, 0.3666, 0.8953], ["O", "2a", 0, 0.6695, 0.3609], ["O", "4b", 0.2307, 0.8238, 0.8951]], "relaxed_in": "r²SCAN", "starting_structure": "a calculated one from the Materials Project"}, "ground_state": {"method": "r²SCAN", "program": "dft", "energy_above_hull_meV_per_atom": 0, "magnetic_order": "none"}, "notes_on_the_results": {"notes": ["Every transition is moved up by 1.09 eV, which makes the least direct gap 5.85 eV, as in HSE06. That is also its band gap.", "The transition across r²SCAN's least direct gap, at Γ, is allowed: its Kane energy 2|p|²/m is 2.69 eV, as a mean over polarisations (0.00 along a, 0.00 along b and 8.1 along c). That is summed over the 2 transitions within about 0.03 eV of the lowest. Another strong transition lies only 0.06 eV higher, and isn't counted.", "Some polarisation reaches 1 per μm at 5.85 eV, and at 6.00 eV all of them do, a spread of 0.16 eV. By axis, it is first reached at 5.91 eV along a, 6.00 eV along b and 5.85 eV along c.", "Up to 13 eV, the mean ε₂, smoothed by 0.1 eV, has peaks of 2.2 at 9.0 eV and 3.0 at 11.6 eV.", "The onsets share the error of HSE06's gap. In our tests on crystals other than halides to which it gave 4 to 6 eV, HSE06 missed 14 measured band gaps by 0.4 eV on average, nearly always too narrow, and 28 edges of absorption by as much, either way."]}, "run_times": {"this_property": ["HSE06 single point with band energies (16 atoms, 36 k-points, bands at 6 k-points): 21 s on 16 vCPUs (Intel Xeon).", "r²SCAN single point with independent-particle optics (16 atoms, 96 k-points, 48-point k-mesh for the optics, 95 bands, k·p interpolation between the k-points): 48 s on 4 vCPUs (Intel Xeon).", "r²SCAN single point with independent-particle optics (16 atoms, 96 k-points, 1 k-point for the optics, 28 empty bands): 21 s on 4 vCPUs (Intel Xeon).", "Together these used 10 vCPU-minutes."]}}